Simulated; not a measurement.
{"formula": "Sc4AgZn3", "space_group": "P4/mmm", "property": "orbital make-up of the electronic states", "method": {"name": "r²SCAN, with Löwdin's projections of the states", "program": "our DFT code", "known_error": "In our tests on 61 crystals, our DFT code and VASP agreed within 0.05 eV on a centre and 1 point on a share nine times in ten, but another choice of orbitals often changes a share by 10 to 60% of itself, and typically moves a centre by 0.1 eV, or by 0.3 for an early metal's d and 0.7 for a metal's p."}, "notes": ["Our DFT code projects the states on free atoms' orbitals, made orthogonal by Löwdin's method, and our own script averages over energy, so counts and shares are approximate.", "A shell's centre is the mean energy of the middle 80% of its filled states, over all its element's atoms, and its marks are the means around their 10% and 90% points. Its count includes its share of the bonds, so a formally empty shell has one too.", "In our tests against measurement (in arXiv:1505.05245 and arXiv:2007.11150), r²SCAN put the d states of Zn and Cd 1.6 to 3.2 eV too high.", "Energies are from the Fermi level, and states are counted down to −12 eV, or −17 for Sc 3d and Zn 3d. A shell may have gaps between its marks, so its centre is a mean and needn't be a level. Weight in a distant band can pull a mark far out, and the centre too.", "Densities of states are of both spins, and are converged to about 5%, except beside narrow peaks and in dips. Those at the Fermi level are averaged over about 0.1 eV, so beside a steep edge they take in its tail.", "The rest of the states lies in shells that aren't named, such as most elements' outer s, or in no orbital, as between the atoms. Most metals' empty p shells aren't projected on, so their neighbours' counts and shares take in part of that weight.", "The d shell of Sc is wide enough to take in part of the neighbours' states, so its weight in the filled states and at the Fermi level can be too high."], "values": {"filled_shells": {"Sc 3d": {"electrons_per_atom": 2.1, "centre_eV": -1.6, "lower_mark_eV": -4.8, "upper_mark_eV": -0.2}, "Ag 4d": {"electrons_per_atom": 9.7, "centre_eV": -5.36, "lower_mark_eV": -5.8, "upper_mark_eV": -4.7}, "Zn 3d": {"electrons_per_atom": 9.9, "centre_eV": -7.25, "lower_mark_eV": -7.4, "upper_mark_eV": -7.1}}, "states_at_the_fermi_level_per_eV_per_atom": 0.73, "mean_states_per_eV_per_atom_in_ranges_from_the_fermi_level": {"−1.5 to 0 eV": 0.64, "−0.3 to 0 eV": 0.68, "0 to 0.3 eV": 0.79, "0 to 1.5 eV": 0.91}, "shares_at_the_fermi_level_percent": {"Sc 3d": 75, "Zn 3d": 1, "Ag 4d": 1, "the rest": 23}, "states_at_the_fermi_level_per_eV_per_atom_of_its_element": {"Sc 3d": 1.1, "Ag 4d": 0.058, "Zn 3d": 0.02}}, "structure": {"cell": {"a": 3.35, "c": 13.418}, "sites": [["Sc", "2g", 0, 0, 0.1309], ["Sc", "2g", 0, 0, 0.377], ["Ag", "1c", 0.5, 0.5, 0], ["Zn", "1d", 0.5, 0.5, 0.5], ["Zn", "2h", 0.5, 0.5, 0.2549]], "relaxed_in": "r²SCAN", "starting_structure": "a guess, made by putting other elements into a known structure and scaling its cell"}, "ground_state": {"method": "r²SCAN", "program": "our DFT code", "energy_above_hull_meV_per_atom": 0, "magnetic_order": "none"}, "notes_on_the_results": {"notes": ["Within 1.5 eV of the Fermi level the density of states, per eV and atom and averaged over about 0.1 eV, is highest (1.33) at +1.35 eV. Within 1.5 eV of the Fermi level it is lowest (0.38) at +0.80 eV."]}, "run_times": {"this_property": ["Our DFT code, r²SCAN single point with density of states (8 atoms, 363 k-points, 2,000-point k-mesh for the density of states): 17 s on 16 vCPUs (Intel Xeon)."]}}